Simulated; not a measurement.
{"formula": "ScZn2Al2", "space_group": "I4/mmm", "property": "plasma frequency and Fermi velocity", "method": {"name": "r²SCAN", "program": "The DFT code and BoltzTraP2 26.3.1", "known_error": "In our tests on 28 metals, its plasma frequencies missed the measured ones by 13% in the median and were mostly too high, most of all in the magnets Fe and FeSn, at 1.7 and 2.6 times the measured."}, "notes": ["BoltzTraP2 interpolated the bands from 210 irreducible k-points. The sums over the Fermi surface are at 300 K, without spin–orbit coupling. The plasma frequency is Drude's, unscreened. All electrons are taken to have one mean free path λ, which isn't calculated. Correlations that make electrons heavier are left out."], "structure": {"cell": {"a": 3.936, "c": 10.995}, "sites": [["Sc", "2a", 0, 0, 0], ["Zn", "4e", 0, 0, 0.3948], ["Al", "4d", 0, 0.5, 0.25]], "relaxed_in": "r²SCAN", "starting_structure": "a calculated one from the Open Quantum Materials Database"}, "values": {"plasma_frequency_eV": 4.34, "rms_fermi_velocity_1e5_m_per_s": 6.84, "resistivity_times_mean_free_path_1e-16_ohm_m2": 20.6, "lowest_plasma_frequency_eV": 2.96, "highest_plasma_frequency_eV": 4.88, "resistivity_times_mean_free_path_along_best_axis_1e-16_ohm_m2": 16.8, "resistivity_times_mean_free_path_along_worst_axis_1e-16_ohm_m2": 38.1}, "ground_state": {"method": "r²SCAN", "program": "dft", "energy_above_hull_meV_per_atom": 57, "magnetic_order": "none"}, "notes_on_the_results": {"notes": ["The plasma frequency is 4.88 eV in the ab plane and 2.96 along c, with a root mean square of 4.34. On their own k-mesh, these sums have 0.26 states per eV and atom at the Fermi level.", "The resistivity times λ is 16.8 × 10⁻¹⁶ Ω m² in the ab plane and 38.1 along c, with a harmonic mean of 20.6."]}, "run_times": {"this_property": ["r²SCAN single point with band energies, 3 runs (5 atoms, 512 k-points): from 6 s (bands at 89 k-points) to 15 s (bands at 320 k-points) on 4 vCPUs, summing to 32 s.", "BoltzTraP2, band interpolation and Boltzmann transport, 2 runs (5 atoms, 4 bands): 10 s (210 irreducible k-points) and 11 s (89 irreducible k-points) on 4 vCPUs (AMD EPYC).", "Together these used 3.5 vCPU-minutes."]}}